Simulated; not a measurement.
{"formula": "La4Pd3Cu", "space_group": "Pmm2", "property": "relaxed structure and formation energy", "method": {"name": "r²SCAN", "program": "dft", "known_error": "On alloys and other crystals with few anions or none in our tests, it missed measured formation enthalpies by 0.05 eV per atom and volumes by 1.5% on average. Its competing phases and elements may have used one too. Put on one zero, their energies agreed within 0.13 meV per atom in nine of ten, but about one magnetic run in fifty ended in another state."}, "notes": ["A learned potential took the relaxation's first steps, and DFT finished it. No distortion of lower symmetry was looked for, except any that an order of spins or orbitals brings, so the crystal may be unstable against one.", "The hull is built from a list of measured and predicted phases of these elements, in the same method. Most of those were relaxed by a learned potential and then loosely by DFT, which in a few left the potential's cell as it was.", "In our tests the cohesive energies of 22 transition metals missed by 0.4 eV per atom on average, and a compound carries its elements' errors in proportion.", "The states at the Fermi level are averaged over about 0.1 eV.", "A label such as La1 counts that element's sites, in the structure's order.", "The formation energy is relative to double hcp La, fcc Pd (ferromagnetic in r²SCAN, unlike the real metal; the moments lower it by about 10 meV per atom) and fcc Cu.", "Our list of phases has no other structure of this formula, so none was compared."], "structure": {"cell": {"a": 3.972, "b": 4.632, "c": 11.125}, "sites": [["La", "1a", 0, 0, 0], ["La", "1b", 0, 0.5, 0.2701], ["La", "1c", 0.5, 0, 0.4998], ["La", "1d", 0.5, 0.5, 0.768], ["Pd", "1a", 0, 0, 0.7223], ["Pd", "1b", 0, 0.5, 0.5458], ["Pd", "1c", 0.5, 0, 0.2116], ["Cu", "1d", 0.5, 0.5, 0.0586]], "relaxed_in": "r²SCAN", "before_relaxation": {"source": "a calculated one from the Alexandria database", "space_group": "Pmm2", "cell": {"a": 3.977, "b": 4.677, "c": 11.121}, "sites": [["La", "1a", 0, 0, 0], ["La", "1b", 0, 0.5, 0.2715], ["La", "1c", 0.5, 0, 0.4999], ["La", "1d", 0.5, 0.5, 0.7696], ["Pd", "1a", 0, 0, 0.7233], ["Pd", "1b", 0, 0.5, 0.5465], ["Pd", "1c", 0.5, 0, 0.2134], ["Cu", "1d", 0.5, 0.5, 0.058]]}}, "values": {"formation_energy_eV_per_atom": -0.665, "energy_above_hull_meV_per_atom": 9, "cohesive_energy_eV_per_atom": 4.65, "band_gap_eV": 0.0, "states_at_fermi_level_per_eV_per_atom": 0.86, "unenhanced_sommerfeld_coefficient_mJ_per_K2_per_mol_of_atoms": 2.03, "density_g_per_cm3": 7.61, "volume_Å3_per_atom": 25.58, "magnetic_order": "none", "dimensions_of_bonding": 3, "is_polar": true, "nearest_neighbours_Å": {"Pd–Cu": 2.87, "Pd–Pd": 3.04, "La–Pd": 3.07}, "neighbours": {"La1": "3 Pd (2 at 3.08 and 1 at 3.09 Å), 4 Cu at 3.12 Å and 8 La (2 at 3.79, 2 at 3.97 and 4 at 4.00 Å)", "La2": "5 Pd (1 at 3.07 and 4 at 3.12 Å), 2 Cu at 3.08 Å and 8 La (2 at 3.79, 2 at 3.97 and 4 at 3.98 Å)", "La3": "7 Pd (4 at 3.09, 2 at 3.17 and 1 at 3.21 Å) and 8 La (2 at 3.78, 2 at 3.97 and 4 at 3.98 Å)", "La4": "6 Pd (4 at 3.09 and 2 at 3.17 Å), 1 Cu at 3.23 Å and 8 La (2 at 3.78, 2 at 3.97 and 4 at 4.00 Å)", "Pd1 and Pd2": "2 Pd at 3.04 Å and 7 La at 3.07 to 3.17 Å", "Pd3": "2 Cu at 2.87 Å and 7 La (2 at 3.08, 4 at 3.12 and 1 at 3.21 Å)", "Cu": "2 Pd at 2.87 Å and 7 La (2 at 3.08, 4 at 3.12 and 1 at 3.23 Å)"}, "shortest_distances_of_other_pairs_Å": {"Cu–Cu": 3.97}, "lowest_mixture_of_other_formulas": [{"formula": "LaPd", "space_group": "Cmcm", "share_of_atoms": 0.656, "formation_energy_eV_per_atom": -0.844, "structure_is_from": "the Materials Project"}, {"formula": "LaCu2", "space_group": "P6/mmm", "share_of_atoms": 0.188, "formation_energy_eV_per_atom": -0.195, "structure_is_from": "the Materials Project"}, {"formula": "La7Pd3", "space_group": "P6_3mc", "share_of_atoms": 0.156, "formation_energy_eV_per_atom": -0.534, "structure_is_from": "the Materials Project"}], "energy_above_that_mixture_meV_per_atom": 9}, "notes_on_the_results": {"notes": ["The relaxed crystal is itself among the listed phases, one from Alexandria.", "No lower state came from starting with parallel or opposed spins."]}, "run_times": {"relaxation_and_ground_state": ["The learned potential PET-MAD, first guess at the structure, which DFT may not use (8 atoms): 16 s on 4 vCPUs (AMD EPYC).", "r²SCAN single point, 13 runs (8 atoms): from 16 s (180 k-points, light settings) to 50 s (180 k-points, spin-polarised, light settings) on 4 vCPUs (AMD EPYC), summing to 8.8 min.", "r²SCAN relaxation, 2 runs (8 atoms): 22 s (192 k-points, 6 steps) and 30 s (432 k-points, 5 steps) on 16 vCPUs (AMD EPYC).", "r²SCAN single point with band energies (8 atoms, 210 k-points, bands at 210 k-points): 24 s on 16 vCPUs (AMD EPYC).", "Together these used 56 vCPU-minutes."]}}